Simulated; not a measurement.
{"material": "AlN with B on 8.33% of the cation sites, as a (0001) film at +1% biaxial strain", "series": ["AlN with 4 X on cation sites, in a cell of 48 formula units, as a film at +1% strain: the element X changes", "AlN with n B on cation sites, in a cell of 48 formula units, as a film at +1% strain: the number n changes", "AlN with 4 B on cation sites, in a cell of 48 formula units, as a film: the strain changes", "Wurtzites with 4 B on cation sites, in a cell of 48 formula units, as a film at +1% strain: the host changes"], "method": "Plane-wave PAW DFT in our DFT code, with static nuclei, in a neutral periodic cell of 48 formula units, Al44B4N48. Structures were searched with the learned potential PET-MAD, which also proposed the steps, and relaxed on r²SCAN+rVV10's forces at the k-point (¼, ¼, ¼). Values in r²SCAN, PBEsol and LDA are each relaxed again in that functional, on its own lattice, and HSE06's are single points on the r²SCAN+rVV10 structures. Energies, gaps and charges are taken on four k-points that include Γ, after a search for lower electronic states, which also tries spin in the main method, and in the others if the gap is narrow. A gap is between the last filled and the first empty level there, a defect's included. The smooth cutoff is centred at 570 eV, or 510 eV in HSE06. The film is a bulk cell with no surfaces, whose plane is held at this strain from the same composition's stress-free wurtzite phase (positive is tensile). Its height is free. The cations are in one fixed quasi-random arrangement. Coordinations are Hoppe's effective ones, with their weighted bond lengths. The dopants' and vacancies' sites aren't searched again in the reversed state, so it can differ in energy. Uniform reversal is a climbing elastic band on which the columns of atoms along c are held in step. The atoms are otherwise free. A barrier is its top over the starting state. That top wasn't tested for a second unstable direction, so a lower way may lie beside it. The polarisation is half the charge that a reversal moves along c, by Berry phases. Those phases, and the images' and the reversed state's energies, are at (¼, ¼, ¼). The steepest slope is the field along c at which the band's own path would run downhill throughout. Nothing is relaxed in a field, so it only estimates the intrinsic coercive field. Real films switch by nuclei and moving walls, at lower fields. The free path holds no atoms, and its barrier depends on the cell's size. It was searched with PET-MAD, on which its way between the saddles rests. The other methods have only the saddle that is highest in the main one.", "known_errors": ["The checks against measurements give mean differences, for r²SCAN+rVV10 unless another method is named. Our marks were set beforehand. A value's is in brackets, and changes between compositions or stresses have to be within 50% of their size, with 80% going the right way.", "The polarisation, against the remanent one of AlScN, AlBN, AlYN, AlGdN, GaScN and ZnMgO films: 7% off on 15 values (mark 10%); the changes are 37% off; 6 of 6 go the right way. This met our marks.", "The steepest slope of a uniform reversal's energy against its polarisation, in stress-free cells, against alloy films' coercive fields: 4.0 times as large on 9 values (mark 50%). This missed our marks. In clamped AlScN it's 6 times. Films switch by nuclei and moving walls.", "That slope's relative changes, against those of coercive fields: the changes are 39% off; 12 of 14 go the right way. This met our marks.", "Barriers have no measured values. Other dopants weren't checked, nor the effects of vacancies.", "VASP's r²SCAN+rVV10 differs by 1% on 6 barriers (of 228 meV per formula unit on average).", "In undoped crystals, on 24 barriers (of 409 meV per formula unit on average), the differences from the RPA are 3% for r²SCAN+rVV10, 4% for r²SCAN, 8% for PBEsol, 4% for LDA and 2% for HSE06.", "The free path is searched twice, the second time harder, and the lower sound one is kept. ", "Our DFT code warns that the Berry phases' mesh is coarse, but 2×2×4 k-points changed 7 polarisations by 0.2% at most.", "Another quasi-random arrangement of the dopants changed 12 uniform barriers by 4% on average, and 19 meV per formula unit at most."], "starting_state": {"r²SCAN+rVV10": {"a_A": 3.092, "c_A": 4.878, "c_over_a": 1.578, "mean_u": 0.3841, "least_and_most_buckling_of_a_column_A": [0.51, 0.7], "volume_per_cation_site_A3": 20.19, "by_element": {"Al": {"coordination": 4.0, "bond_A": 1.892, "bader_charge_e": 2.5}, "B": {"coordination": 4.0, "bond_A": 1.668, "bader_charge_e": 2.18}, "N": {"coordination": 3.8, "bond_A": 1.86, "bader_charge_e": -2.47}}, "mean_stress_in_the_plane_GPa": 4.8}, "gap_eV": {"r²SCAN+rVV10": 4.74, "HSE06": 5.49}}, "uniform_reversal": {"by the layered hexagonal structure": {"motion": "Each buckled layer flattens, and buckles the other way.", "barrier_meV_per_formula_unit": {"r²SCAN+rVV10": 341.2, "r²SCAN": 343.4, "PBEsol": 315.7, "LDA": 324.6, "HSE06": 338.1}, "polarisation_uC_per_cm2": {"r²SCAN+rVV10": 134.3, "r²SCAN": 134.1, "PBEsol": 132.8, "LDA": 134.9}, "steepest_slope_as_a_field_there_and_back_MV_per_cm": {"r²SCAN+rVV10": [32.5, 32.5], "r²SCAN": [32.5, 32.5], "PBEsol": [30.1, 30.1], "LDA": [31.5, 31.4]}, "reversed_state's_energy_meV_per_formula_unit": {"r²SCAN+rVV10": 0.0, "r²SCAN": 0.0, "PBEsol": 0.0, "LDA": 0.0}, "r²SCAN+rVV10": {"anions'_mean_travel_against_the_cations_A": 1.131, "effective_charge_of_an_anion_over_that_travel_e": -2.99, "images": {"charge_switched_uC_per_cm2": [0.0, 7.7, 19.5, 37.9, 64.5, 97.3, 134.3, 171.4, 205.4, 232.5, 250.8, 261.7, 268.5], "energy_meV_per_formula_unit": [0.0, 16.5, 61.6, 136.5, 234.0, 312.7, 341.8, 312.4, 229.2, 128.9, 54.1, 13.8, 0.0], "largest_force_left_eV_per_A": 0.03}}, "top": {"r²SCAN+rVV10": {"a_A": 3.092, "c_A": 4.496, "c_over_a": 1.454, "mean_u": 0.5, "least_and_most_buckling_of_a_column_A": [-0.01, 0.0], "volume_per_cation_site_A3": 18.61, "by_element": {"Al": {"coordination": 3.6, "bond_A": 1.843, "bader_charge_e": 2.52}, "B": {"coordination": 3.0, "bond_A": 1.502, "bader_charge_e": 2.3}, "N": {"coordination": 3.1, "bond_A": 1.768, "bader_charge_e": -2.5}}, "mean_stress_in_the_plane_GPa": -19.6}, "gap_eV": {"r²SCAN+rVV10": 4.06, "HSE06": 4.77}}}}, "lowest_free_path_found": {"search": "PET-MAD relaxed 10 paths, towards 1 reversed state. The one that was kept, by its r²SCAN+rVV10 top, began as the route by the layered hexagonal structure, taken by single columns. It has 25 high summits in PET-MAD, of which r²SCAN+rVV10 refined 1.", "barrier_meV_per_formula_unit": {"r²SCAN+rVV10": 81.9, "r²SCAN": 78.3, "PBEsol": 80.2, "LDA": 83.6, "HSE06": 78.9}, "r²SCAN+rVV10": {"barrier_eV_per_cell": 3.93, "barrier_over_the_lowest_uniform_one": 0.24, "columns_at_the_top": {"under a fifth of the way": 7, "on their way": 1, "over four fifths of the way": 16}}, "top": {"r²SCAN+rVV10": {"a_A": 3.092, "c_A": 4.95, "c_over_a": 1.601, "mean_u": 0.542, "least_and_most_buckling_of_a_column_A": [-0.68, 0.72], "volume_per_cation_site_A3": 20.49, "by_element": {"Al": {"coordination": 3.9, "bond_A": 1.885, "bader_charge_e": 2.5}, "B": {"coordination": 4.0, "bond_A": 1.658, "bader_charge_e": 2.2}, "N": {"coordination": 3.8, "bond_A": 1.851, "bader_charge_e": -2.47}}, "mean_stress_in_the_plane_GPa": 3.2}, "gap_eV": {"r²SCAN+rVV10": 4.39, "HSE06": 5.12}}}, "changes": {"from": "AlN with B on 8.33% of the cation sites, as a (0001) film at 0% biaxial strain", "the barrier to uniform reversal by the layered hexagonal structure, in meV per formula unit": {"r²SCAN+rVV10": -58.7, "r²SCAN": -56.7, "PBEsol": -57.9, "LDA": -61.0, "HSE06": -57.5, "methods_agree_on_the_sign": "yes"}, "the barrier on the lowest free path found, in meV per formula unit": {"r²SCAN+rVV10": -3.7, "r²SCAN": -3.4, "PBEsol": -3.9, "LDA": -4.2, "HSE06": -3.5, "methods_agree_on_the_sign": "yes"}, "the polarisation that reverses by the layered hexagonal structure, in μC/cm²": {"r²SCAN+rVV10": -4.6, "r²SCAN": -4.5, "PBEsol": -4.9, "LDA": -5.0, "methods_agree_on_the_sign": "yes"}}, "r²SCAN+rVV10_structure_at_the_top_by_the_layered_hexagonal_structure": {"cell_A": [[9.276, 0.0, 0.0], [0.0, 10.711, 0.0], [0.0, 0.0, 8.991]], "fractional_positions": {"Al": "0.9975 0.9987 0.9715; 0.1642 0.2500 0.9687; 0.9975 0.1668 0.2315; 0.1685 0.4164 0.2164; 0.0089 0.9982 0.4702; 0.1777 0.2475 0.4731; 0.0010 0.1661 0.7106; 0.1792 0.4176 0.7229; 0.9994 0.5007 0.9696; 0.1667 0.7481 0.9739; 0.9937 0.6678 0.2302; 0.1706 0.9173 0.2144; 0.0096 0.5010 0.4718; 0.1788 0.7485 0.4674; 0.0036 0.6679 0.7113; 0.1737 0.9166 0.7267; 0.3349 0.0002 0.9713; 0.5029 0.2543 0.9878; 0.3341 0.1612 0.2128; 0.4978 0.4268 0.2204; 0.4879 0.2534 0.4579; 0.3388 0.1718 0.7319; 0.3392 0.4959 0.9766; 0.5045 0.7474 0.9557; 0.3423 0.6644 0.2123; 0.5023 0.9091 0.2112; 0.4924 0.7475 0.4852; 0.3374 0.6546 0.7277; 0.4960 0.9202 0.7294; 0.6688 0.0017 0.9716; 0.8328 0.2520 0.9691; 0.6663 0.1679 0.2313; 0.8278 0.4267 0.2319; 0.6539 0.0014 0.4703; 0.8319 0.2535 0.4731; 0.6599 0.1760 0.7113; 0.8267 0.4184 0.7104; 0.6659 0.5013 0.9693; 0.8307 0.7485 0.9574; 0.8273 0.9093 0.2325; 0.6490 0.5030 0.4749; 0.8276 0.7475 0.4838; 0.6607 0.6608 0.7179; 0.8311 0.9191 0.7095", "B": "0.3344 0.9975 0.4708; 0.4982 0.4148 0.7269; 0.3349 0.4979 0.4626; 0.6668 0.6675 0.2243", "N": "0.9982 0.9954 0.2307; 0.1684 0.2487 0.2298; 0.0015 0.1697 0.4689; 0.1954 0.4254 0.4766; 0.0029 0.9977 0.7109; 0.1686 0.2498 0.7119; 0.9987 0.1654 0.9731; 0.1642 0.4161 0.9633; 0.0018 0.4991 0.2314; 0.1709 0.7492 0.2285; 0.0019 0.6726 0.4655; 0.1951 0.9255 0.4715; 0.0031 0.4993 0.7099; 0.1736 0.7468 0.7127; 0.9990 0.6671 0.9762; 0.1628 0.9143 0.9696; 0.3375 0.9957 0.1910; 0.4985 0.2517 0.2299; 0.3359 0.1388 0.4716; 0.4714 0.4271 0.4442; 0.3348 0.0059 0.7512; 0.4966 0.2755 0.7153; 0.3351 0.1730 0.9731; 0.5089 0.4167 0.0023; 0.3271 0.5021 0.1935; 0.5249 0.7370 0.2245; 0.3351 0.6387 0.4723; 0.4717 0.9227 0.4683; 0.3616 0.4852 0.7471; 0.4931 0.7535 0.7165; 0.3353 0.6679 0.9683; 0.5064 0.9130 0.9722; 0.6644 0.0005 0.2302; 0.8308 0.2566 0.2249; 0.6607 0.1725 0.4738; 0.8281 0.4236 0.4738; 0.6625 0.0050 0.7118; 0.8340 0.2506 0.7173; 0.6656 0.1677 0.9689; 0.8326 0.4194 0.9686; 0.6667 0.5282 0.2292; 0.8073 0.7371 0.2229; 0.6613 0.6676 0.5034; 0.8302 0.9173 0.4699; 0.6393 0.4827 0.7145; 0.8353 0.7500 0.7183; 0.6675 0.6634 0.9381; 0.8322 0.9153 0.9722"}}, "run_times": ["one route's r²SCAN+rVV10 relaxations and elastic bands in our DFT code, with starts and steps from PET-MAD (96 atoms): 377 s on 8 vCPUs (AMD EPYC).", "a search for paths with PET-MAD, and its r²SCAN+rVV10 saddles in our DFT code, 2 runs (96 atoms): 2,177 to 4,844 s each on 16 vCPUs (AMD EPYC, Intel Xeon).", "r²SCAN+rVV10 single points in our DFT code, with a search for lower electronic states and Bader charges (96 atoms): 150 s on 16 vCPUs (AMD EPYC).", "the phases, bands and saddle relaxed again in r²SCAN, in our DFT code, with steps from PET-MAD (96 atoms): 369 s on 8 vCPUs (AMD EPYC).", "r²SCAN single points in our DFT code, with a search for lower electronic states (96 atoms): 31 s on 16 vCPUs (AMD EPYC).", "the phases, bands and saddle relaxed again in PBEsol, in our DFT code, with steps from PET-MAD (96 atoms): 289 s on 8 vCPUs (AMD EPYC).", "PBEsol single points in our DFT code, with a search for lower electronic states (96 atoms): 24 s on 16 vCPUs (AMD EPYC).", "the phases, bands and saddle relaxed again in LDA, in our DFT code, with steps from PET-MAD (96 atoms): 295 s on 8 vCPUs (AMD EPYC).", "LDA single points in our DFT code, with a search for lower electronic states (96 atoms): 27 s on 16 vCPUs (AMD EPYC).", "HSE06 single points in our DFT code, with a search for lower electronic states (96 atoms): 25 s on one H200.", "r²SCAN+rVV10 single points in our DFT code, with a search for lower electronic states and Berry phases (96 atoms): 66 s on 16 vCPUs (AMD EPYC).", "r²SCAN single points in our DFT code, with a search for lower electronic states and Berry phases (96 atoms): 91 s on 16 vCPUs (AMD EPYC).", "PBEsol single points in our DFT code, with a search for lower electronic states and Berry phases (96 atoms): 59 s on 16 vCPUs (AMD EPYC).", "LDA single points in our DFT code, with a search for lower electronic states and Berry phases (96 atoms): 52 s on 16 vCPUs (AMD EPYC)."]}